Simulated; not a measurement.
{"formula": "MnPd6In", "space_group": "P4/mmm", "property": "magnetic moments under pressure", "method": {"name": "r²SCAN, from cells of slightly less and more volume with the shape and atoms relaxed, at 0 K", "program": "dft", "known_error": "In our tests of r²SCAN on three strongly magnetic metals, the net moment's fall with pressure was within 12% of the measured one in two of them, but three times too small in YFe₂, and in 29 crystals whose d ln m/d ln V was 1 or more, another meta-GGA found no magnetic order in half, and typically differed by a factor of two in the rest."}, "notes": ["The remaining notes are on the crystal's structure and ground state.", "r²SCAN can give a metal moments that are too large, or that the real one lacks, and can choose the wrong order."], "caution": "The crystal's structure or ground state is in some doubt; see the notes after the results.", "values": {"log_moment_slope_with_log_volume": 0.46, "hydrostatic_bulk_modulus_GPa": 161}, "structure": {"cell": {"a": 3.95, "c": 7.89}, "sites": [["Mn", "1a", 0, 0, 0], ["Pd", "1c", 0.5, 0.5, 0], ["Pd", "1d", 0.5, 0.5, 0.5], ["Pd", "4i", 0, 0.5, 0.2429], ["In", "1b", 0, 0, 0.5]], "relaxed_in": "r²SCAN", "starting_structure": "a calculated one, made by putting other elements into a structure from the Materials Project or the Crystallography Open Database and relaxing it with the learned potential PET-OMat"}, "ground_state": {"method": "r²SCAN", "program": "dft", "energy_above_hull_meV_per_atom": 20, "magnetic_order": "ferromagnetic"}, "notes_on_the_results": {"notes": ["With 2% less and more volume (steps of 0.02 in ln V), and the shape and atoms relaxed, in the same magnetic order, the pressure changes by +3.40 and −3.06 GPa, which is a bulk modulus of 161 GPa. Each 1% of volume changes a by 0.32% and c by 0.36%.", "The integral of the spin density's size, which is 0.66 μB per atom, changes by −0.94% when squeezed and by +0.88% when stretched, so d ln m/d ln V is 0.46. The net moment changes by −0.051 and +0.049 μB per formula unit.", "The remaining notes are on the crystal's structure and ground state.", "Another structure of this formula, one from OQMD in space group I4mm, lies 8 meV per atom below the crystal."]}, "run_times": {"this_property": ["r²SCAN relaxation in a fixed cell, 7 runs (8 atoms, 810 k-points, spin-polarised): from 10 s (3 steps) to 24 s (1 step) on 16 vCPUs, summing to 1.9 min."]}}